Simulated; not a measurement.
{"formula": "CrO2", "space_group": "Pnma", "property": "relaxed structure and formation energy", "method": {"name": "r²SCAN", "program": "dft", "known_error": "On oxides and halides in our tests, it missed measured formation enthalpies by 0.07 eV per atom and volumes by 1% on average. Its competing phases and elements may have used any of our builds. Put on one zero, their energies agreed within 0.13 meV per atom in nine of ten, but about one magnetic run in fifty ended in another state."}, "notes": ["The hull is built from a list of measured and predicted phases of these elements, in the same method. Most of those were relaxed by a learned potential and then loosely by DFT, which in a few left the potential's cell as it was.", "In our tests the cohesive energies of 22 transition metals missed by 0.4 eV per atom on average, and a compound carries its elements' errors in proportion.", "The states at the Fermi level are averaged over about 0.1 eV.", "A label such as O1 counts that element's sites, in the structure's order.", "The formation energy is relative to antiferromagnetic bcc Cr and O₂ molecules.", "Without a U, r²SCAN can turn an insulating oxide or halide with moments into a metal.", "r²SCAN can give a metal moments that are too large, or that the real one lacks, and can choose the wrong order."], "values": {"formation_energy_eV_per_atom": -2.114, "energy_above_hull_meV_per_atom": 71, "cohesive_energy_eV_per_atom": 5.17, "band_gap_eV": 0.0, "states_at_fermi_level_per_eV_per_atom": 0.19, "unenhanced_sommerfeld_coefficient_mJ_per_K2_per_mol_of_atoms": 0.44, "density_g_per_cm3": 4.5, "volume_Å3_per_atom": 10.33, "magnetic_order": "ferromagnetic", "kind_of_order_is_decided_in_this_method": true, "net_moment_μB_per_formula_unit": 2.0, "dimensions_of_bonding": 3, "is_polar": false, "nearest_neighbours_Å": {"Cr–O": 1.85}, "neighbours": {"Cr": "6 O at 1.85 to 1.92 Å [CrO₆ octahedron, angles 80 to 99°]", "O1": "3 Cr (1 at 1.85 and 2 at 1.92 Å)", "O2": "3 Cr (1 at 1.90 and 2 at 1.91 Å)"}, "shortest_distances_of_other_pairs_Å": {"Cr–Cr": 2.91}, "lowest_mixture_of_other_formulas": [{"formula": "Cr7O13", "space_group": "P-1", "share_of_atoms": 0.702, "formation_energy_eV_per_atom": -2.241, "structure_is_by_analogy": true}, {"formula": "Cr5O12", "space_group": "Pbcn", "share_of_atoms": 0.298, "formation_energy_eV_per_atom": -1.969, "structure_is_from": "the Materials Project"}], "energy_above_that_mixture_meV_per_atom": 45}, "measured": ["Measured on CrO2 (P42/mnm): Sommerfeld coefficient 0.833 mJ/(K²·mol of atoms) (fit including T^3/2 magnon term, specific heat).", "Measured on CrO2 (P42/mnm): cohesive energy 5.16 eV per atom.", "Measured on CrO2 (rutile, P42/mnm): density 4.89 g/cm³ (X-ray density).", "Measured on CrO2 (tetragonal, P42/mnm): density 4.89 g/cm³ (298 K).", "Measured on CrO2 (P42/mnm): density 4.9 g/cm³.", "Measured on CrO2 (P42/mnm): formation enthalpy -140.9 kcal/mol (298 K).", "Measured on CrO2 (P42/mnm): formation enthalpy -598 kJ/mol (298 K).", "Measured on CrO2 (P42/mnm): formation enthalpy -582.8 kJ/mol (298 K).", "Measured on CrO2 (P42/mnm): saturation moment per atom 0.69 μB (low-temperature saturation value).", "Measured on CrO2 (P42/mnm): saturation moment per atom 0.677 μB (0 K).", "Measured on CrO2 (P42/mnm): volume 9.50 Å³/atom (diffraction)."], "structure": {"cell": {"a": 9.156, "b": 2.909, "c": 4.654}, "sites": [["Cr", "4c", 0.1386, 0.25, -0.022], ["O", "4c", 0.2767, 0.25, 0.6875], ["O", "4c", 0.4636, 0.25, 0.3017]], "relaxed_in": "r²SCAN", "before_relaxation": {"source": "a calculated one from the Materials Project", "space_group": "Pnma", "cell": {"a": 9.279, "b": 3.009, "c": 4.764}, "sites": [["Cr", "4c", 0.1397, 0.25, 0.0229], ["O", "4c", 0.2844, 0.25, 0.7413], ["O", "4c", 0.4526, 0.25, 0.3196]]}}, "notes_on_the_results": {"notes": ["DFT reaches this structure both by itself and after a learned potential has taken the relaxation's first steps. No distortion of lower symmetry was looked for, except any that an order of spins or orbitals brings, so the crystal may be unstable against one.", "Through its 6 O, Cr shares edges with 4 Cr, and corners with 4 Cr (Cr–O–Cr 130°).", "The crystal lies 71 meV per atom above another structure of this formula, a measured one (COD 9007540) in space group P4_2/mnm. That structure has a formation energy of −2.185 eV per atom and 9.4 Å³ per atom, and is listed with 6 atoms in its primitive cell. On its own mesh of k-points, that structure's gap is zero in r²SCAN (a full calculation may find another magnetic order, and a gap that differs by about 1 eV).", "It has no gap, as the valence and conduction bands overlap, by at least 0.27 eV."]}, "run_times": {"relaxation_and_ground_state": ["r²SCAN single point, 27 runs: from 8 s (12 atoms, 72 k-points, spin-polarised) to 2.2 min (12 atoms, 704 k-points, spin-polarised) on 4 vCPUs, summing to 13 min.", "r²SCAN single point, 2 runs (spin-polarised, light settings): 12 s (24 atoms, 120 k-points) and 30 s (48 atoms, 63 k-points) on 16 vCPUs (AMD EPYC).", "r²SCAN relaxation, 4 runs (spin-polarised): from 12 s (12 atoms, 112 k-points, 6 steps) to 2.7 min (24 atoms, 96 k-points, 11 steps) on 4 vCPUs, summing to 4.1 min.", "r²SCAN relaxation, 2 runs (spin-polarised, 9 steps): 36 s (24 atoms, 168 k-points) and 3.3 min (48 atoms, 84 k-points) on 16 vCPUs.", "r²SCAN single point with band energies (12 atoms, 704 k-points, bands at 302 k-points, spin-polarised): 3 s on one H100 GPU.", "r²SCAN single point with band energies, 5 runs (12 atoms, 704 k-points, spin-polarised): from 9 s (bands at 10 k-points) to 23 s (bands at 484 k-points) on 16 vCPUs, summing to 75 s.", "Together these used 2.7 vCPU-hours and 3 s of an H100."]}}